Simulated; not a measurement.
{"formula": "ScFeZn4", "space_group": "F-43m", "property": "Bader charges", "method": {"name": "r²SCAN, with Bader's analysis of the density", "program": "our DFT code", "known_error": "In our tests on over 100 crystals, our DFT code's and VASP's mean charges of an element differed by 0.01 e in the median, and by about 0.3 e at most, in perchlorates, where our DFT code's match a calculation with all the electrons."}, "notes": ["A Bader charge is not an oxidation state: in a salt it's usually smaller, and in an alloy it also counts how the atoms share the space.", "Our own script averages the atoms' charges, and gives any maximum of the density on a bond between two like atoms of a non-metal or metalloid to those atoms.", "Electrons between the atoms, as in an electride, count as an atom's unless the density has a maximum there.", "The remaining notes are on the crystal's structure and ground state.", "r²SCAN puts the magnetic metals Cr, Fe and Co too low in energy beside many of their compounds, so one that has been made can seem unstable, most of all where that element is among its competing phases.", "r²SCAN can give a metal moments that are too large, or that the real one lacks, and can choose the wrong order."], "caution": "The crystal's structure or ground state is in some doubt; see the notes after the results.", "structure": {"cell": {"a": 7.074}, "sites": [["Sc", "4a", 0, 0, 0], ["Fe", "4c", 0.25, 0.25, 0.25], ["Zn", "16e", 0.6245, 0.6245, 0.6245]], "relaxed_in": "r²SCAN", "starting_structure": "a calculated one from the Alexandria database"}, "values": {"mean_charges_e": {"Sc": 1.51, "Fe": -0.06, "Zn": -0.36}, "mean_basin_volumes_Å3": {"Sc": 11.3, "Fe": 16.6, "Zn": 15.1}}, "ground_state": {"method": "r²SCAN", "program": "our DFT code", "energy_above_hull_meV_per_atom": 102, "magnetic_order": "antiferromagnetic", "kind_of_order_is_decided_in_this_method": false}, "notes_on_the_results": {"notes": ["The remaining notes are on the crystal's structure and ground state.", "The magnetic order is undecided, since the lowest states are too close to rank with confidence."]}, "run_times": {"this_property": ["Our DFT code, r²SCAN single point with Bader charges (12 atoms, 512 k-points, spin-polarised): 20 s on 16 vCPUs (AMD EPYC)."]}}